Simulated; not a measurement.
{"formula": "Cs2AgBiBr6", "space_group": "Fm-3m", "property": "the electronic and static permittivities, Born charges and optical vibrations at Γ", "method": {"name": "a repeat of the dielectric response, starting from the crystal as relaxed in r²SCAN+rVV10", "program": "VASP 6.6.1", "run_in": "r²SCAN+rVV10", "the_first_calculation_was_run_in": "r²SCAN+rVV10", "as_run": ["VASP calculated the response to a field from finite fields, and the vibrations at Γ from displacements in r²SCAN+rVV10, for the crystal as our DFT code relaxed it."], "by_quantity": ["birefringence: r²SCAN+rVV10, of the electrons alone, at long wavelengths; in size", "refractive index: r²SCAN+rVV10, of the electrons alone, at long wavelengths"], "the_first_calculation_in_general": "Perturbation theory gives the electronic permittivity and, except in most magnets, the Born charges. Where it can't take the ground state's functional, another stands in. Harmonic vibrations give the ions' part. Against measurements, r²SCAN's electronic permittivity was typically 5% off (HSE06's 2%), at worst 31% high or 66% low, and the top frequency 3%. Across 120 crystals, r²SCAN's static permittivity was typically 4% off below 20, and 21% above. Our DFT code gives the electrons' response and force constants. A repeat uses VASP. Our own scripts take slopes where runs give only forces or Berry phases, impose symmetry and sum rules, find the modes, and apply Gonze and Lee's formulas.", "caveats": ["VASP's response to a field is on a fixed k-mesh, and unlike our DFT code's has no test of its own error."]}, "notes": ["VASP calculated the response to a field from finite fields, and the vibrations at Γ from displacements in r²SCAN+rVV10, for the crystal as our DFT code relaxed it.", "VASP's response to a field is on a fixed k-mesh, and unlike our DFT code's has no test of its own error. We set its finite fields up to 2.5 times as strong as those from which VASP warns of tunnelling."], "caution": "Some of these results are doubtful; see the notes after them.", "structure": {"cell": {"a": 11.236}, "sites": [["Cs", "8c", 0.25, 0.25, 0.25], ["Ag", "4a", 0, 0, 0], ["Bi", "4b", 0.5, 0.5, 0.5], ["Br", "24e", 0.2472, 0, 0]], "relaxed_in": "r²SCAN+rVV10", "starting_structure": "a calculated one from the Materials Project"}, "values": {"electronic_permittivity": 4.61, "static_permittivity": 11.3, "refractive_index": 2.147, "birefringence": 0, "lowest_optical_vibration_at_Γ_in_cm⁻¹": -15, "highest_vibration_at_Γ_without_the_longitudinal_shift_in_cm⁻¹": 182, "highest_vibration_at_Γ_with_the_longitudinal_shift_in_cm⁻¹": 183}, "notes_on_the_results": {"notes": ["Electronic permittivity ε∞, with the ions held: 4.61. Well below the gap and above the vibrations, the mean gives a refractive index of 2.147.", "Born charges in e, as means over directions: Cs +1.32, Ag +1.73, Bi +4.83, Br −1.53 (principal values −3.06, −0.77 and −0.77).", "Static permittivity, with the ions free and the cell held: 11.3. Of the 6.70 that the ions add to the mean, 3.34 comes from the vibration at 55 cm⁻¹ (kinetic energy 67% Br and 19% Ag), 2.12 from that at 150 cm⁻¹ (73% Br and 25% Bi) and 1.24 from that at 39 cm⁻¹ (69% Cs, 12% Bi and 10% Ag). No mean frequency of the polar vibrations is given, since the lowest vibration came out imaginary.", "Optical vibrations at Γ, without the longitudinal shift, in cm⁻¹: 15i (×3), 38 (×3), 39* (×3), 46 (×3), 55* (×3), 71 (×3), 103* (×3), 142 (×2), 150* (×3), 182. Those marked * are infrared-active. The lowest one's kinetic energy is 100% Br, and the highest one's 100% Br. With the field that a long polar wave brings, the highest frequency in any direction is 183 cm⁻¹, and that vibration's kinetic energy is 68% Br and 27% Bi.", "The lowest frequency is too near zero to tell whether the crystal would distort, since for such a vibration a real one under 20 cm⁻¹ can't be told from an imaginary one."], "on_the_method": {"caveats": ["No mean frequency of the polar vibrations is given, since the lowest vibration came out imaginary.", "The lowest frequency is too near zero to tell whether the crystal would distort, since for such a vibration a real one under 20 cm⁻¹ can't be told from an imaginary one."]}}, "run_times": {"this_calculation": ["VASP, r²SCAN+rVV10 finite-field permittivity and Born charges with their ground state (10 atoms, 4×4×4 k-mesh): 59 min on 16 vCPUs (AMD EPYC).", "VASP, r²SCAN+rVV10 forces in one displaced cell for Γ phonons, 6 runs (10 atoms, 4×4×4 k-mesh): 1.9 to 3.6 min each on 16 vCPUs, summing to 16 min.", "Together these used 20 vCPU-hours."]}}